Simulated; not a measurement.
{"formula": "Sn2BiSb", "space_group": "R-3m", "property": "plasma frequency and Fermi velocity", "method": {"name": "r²SCAN+rVV10", "program": "The DFT code and BoltzTraP2 26.3.1", "known_error": "In our tests on 28 metals, its plasma frequencies missed the measured ones by 13% in the median and were mostly too high, most of all in the magnets Fe and FeSn, at 1.7 and 2.6 times the measured."}, "notes": ["BoltzTraP2 interpolated the bands from 169 irreducible k-points. The sums over the Fermi surface are at 300 K, without spin–orbit coupling. The plasma frequency is Drude's, unscreened. All electrons are taken to have one mean free path λ, which isn't calculated. Correlations that make electrons heavier are left out."], "values": {"plasma_frequency_eV": 8.47, "rms_fermi_velocity_1e5_m_per_s": 14.0, "resistivity_times_mean_free_path_1e-16_ohm_m2": 10.1, "lowest_plasma_frequency_eV": 8.38, "highest_plasma_frequency_eV": 8.64, "resistivity_times_mean_free_path_along_best_axis_1e-16_ohm_m2": 9.74, "resistivity_times_mean_free_path_along_worst_axis_1e-16_ohm_m2": 10.4}, "structure": {"cell": {"a": 4.363, "c": 21.571}, "sites": [["Sn", "6c", 0, 0, 0.247], ["Bi", "3a", 0, 0, 0], ["Sb", "3b", 0, 0, 0.5]], "relaxed_in": "r²SCAN+rVV10", "starting_structure": "a calculated one from the Alexandria database"}, "ground_state": {"method": "r²SCAN+rVV10", "program": "dft", "energy_above_hull_meV_per_atom": 40, "magnetic_order": "none"}, "notes_on_the_results": {"notes": ["The plasma frequency is 8.38 eV in the ab plane and 8.64 along c, with a root mean square of 8.47. On their own k-mesh, these sums have 0.41 states per eV and atom at the Fermi level.", "The resistivity times λ is 10.4 × 10⁻¹⁶ Ω m² in the ab plane and 9.74 along c, with a harmonic mean of 10.1."]}, "run_times": {"this_property": ["r²SCAN+rVV10 single point with band energies, 2 runs (4 atoms, 392 k-points): 16 s (bands at 88 k-points) and 21 s (bands at 169 k-points) on 4 vCPUs (Intel Xeon).", "r²SCAN+rVV10 single point with band energies (4 atoms, 392 k-points, bands at 320 k-points): 6 s on 16 vCPUs (Intel Xeon).", "BoltzTraP2, band interpolation and Boltzmann transport, 2 runs (4 atoms, 4 bands): 11 s (88 irreducible k-points) and 11 s (169 irreducible k-points) on 4 vCPUs (AMD EPYC).", "Together these used 5.5 vCPU-minutes."]}}